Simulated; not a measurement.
{"formula": "Ca5(BO3)3F", "space_group": "Cm", "property": "relaxed structure and ground state", "method": {"name": "B3LYP", "program": "dft", "in_general": "The crystal is relaxed with density functional theory in a plane-wave PAW code, using B3LYP, a hybrid functional that was fitted to molecules, with a fifth of exact exchange, with spin. DFT starts from a learned potential's guess (PET-MAD or PET-OMat) where that lies near the starting structure, and from the starting structure too where the guess goes far. A few collinear magnetic orders are tried wherever a moment survives, and the relaxation keeps the starting symmetry unless such an order lowers it. All this is at 0 K, for perfectly ordered crystals, without zero-point energy, spin–orbit coupling, a Hubbard U or long-range dispersion forces. Here r²SCAN relaxes each crystal first and searches its magnetic orders. B3LYP then relaxes it again on a coarser k-mesh, and its energy is corrected to the usual mesh by the change that r²SCAN shows between the two. In HSE06, where we tested it, that leaves an error of about 2 meV per atom in an insulator, and up to 20 in a metal. Where both functionals give a crystal no moments and a gap of over 0.15 eV, and r²SCAN shows that the coarser mesh displaces its structure, that is corrected in the same way."}, "structure": {"cell": {"a": 8.183, "b": 16.208, "c": 3.566, "beta": 100.78}, "sites": [["Ca", "2a", 0, 0, 0], ["Ca", "4b", 0.1092, 0.3818, 0.2862], ["Ca", "4b", 0.2327, 0.1775, 0.6304], ["B", "2a", 0.3524, 0, 0.6701], ["B", "4b", 0.4152, 0.3035, 0.0398], ["O", "2a", 0.1814, 0, 0.5861], ["O", "4b", 0.0521, 0.1462, 0.0562], ["O", "4b", 0.2612, 0.3268, 0.8399], ["O", "4b", 0.4269, 0.2277, 0.219], ["O", "4b", 0.4382, 0.0736, 0.713], ["F", "2a", 0.793, 0, 0.3856]], "relaxed_in": "B3LYP", "starting_structure": "a measured one from the Crystallography Open Database", "before_relaxation": {"space_group": "Cm", "cell": {"a": 8.129, "b": 16.051, "c": 3.539, "beta": 100.94}, "sites": [["Ca", "2a", 0, 0, 0], ["Ca", "4b", 0.1125, 0.3825, 0.2958], ["Ca", "4b", 0.2343, 0.1782, 0.6337], ["B", "2a", 0.3556, 0, 0.674], ["B", "4b", 0.42, 0.3043, 0.047], ["O", "2a", 0.1826, 0, 0.581], ["O", "4b", 0.0566, 0.1439, 0.055], ["O", "4b", 0.263, 0.3278, 0.843], ["O", "4b", 0.4359, 0.2293, 0.235], ["O", "4b", 0.444, 0.0737, 0.722], ["F", "2a", 0.7952, 0, 0.388]]}}, "values": {"volume_Å3_per_atom": 12.91, "density_g_per_cm3": 2.83, "formation_energy_eV_per_atom": -3.292, "band_gap_eV": 6.22, "least_direct_gap_eV": 6.22, "magnetic_order": "none"}, "measured": ["Measured at an unlisted temperature: a = 8.129 Å, b = 16.051 Å, c = 3.539 Å and β = 100.94° (Acta Crystallographica C 45, 1861, 1989; COD 2018872). The relaxed volume is 2.5% larger. In the measured cell, the relaxed fractional coordinates put every atom within 0.06 Å of its measured place."], "notes_on_the_results": {"notes": ["Relaxed Ca₅(BO₃)₃F: space group Cm, 18 atoms in the primitive cell, 12.91 Å³ per atom, 2.83 g/cm³", "Neighbours: Ca1 has 4 O (1 at 2.28, 1 at 2.33 and 2 at 2.41 Å) and 2 F at 2.37 and 2.51 Å [CaO₄F₂ octahedron, angles 81 to 101°]. Ca2 has 5 O at 2.30 to 2.37 Å and 1 F at 2.42 Å [CaO₅F octahedron, angles 80 to 99°]. Ca3 has 8 O (6 at 2.35 to 2.53 and 2 at 2.91 to 3.07 Å). B1 and B2 have 3 O at 1.38 Å. O1 has 1 B at 1.38 Å and 4 Ca (1 at 2.28, 1 at 2.33 and 2 at 2.91 Å). O2, O3 and O5 have 1 B at 1.38 Å and 3 Ca at 2.31 to 2.53 Å. O4 has 1 B at 1.38 Å and 4 Ca (3 at 2.30 to 2.52 and 1 at 3.07 Å). F has 4 Ca (1 at 2.37, 2 at 2.42 and 1 at 2.51 Å). The shortest Ca–B distance is 2.78 Å and Ca–Ca 3.57 Å.", "Formation energy: −3.292 eV per atom, from fcc Ca (space group Fm-3m), α-rhombohedral B (space group R-3m), O₂ molecules and F₂ molecules.", "Magnetism: no moments.", "r²SCAN had relaxed the crystal to 12.56 Å³ per atom.", "Band gap (B3LYP): 6.22 eV, direct, at Γ. On this structure r²SCAN's gap is 4.75 eV, and direct."]}, "run_times": {"this_calculation": ["r²SCAN single point, 2 runs (18 atoms): 6 s (15 k-points) and 28 s (48 k-points, spin-polarised) on 4 vCPUs (AMD EPYC).", "r²SCAN single point, 2 runs (18 atoms): 8 s (192 k-points) and 13 s (180 k-points) on 16 vCPUs.", "r²SCAN relaxation (18 atoms, 48 k-points, 5 steps): 12 s on 16 vCPUs (Intel Xeon).", "B3LYP relaxation (18 atoms, 15 k-points, 6 steps): 30 s on 16 vCPUs (Intel Xeon).", "r²SCAN single point with band energies (18 atoms, 48 k-points, bands at 94 k-points): 11 s on 16 vCPUs (AMD EPYC).", "r²SCAN single point with band energies (18 atoms, 48 k-points, bands at 5 k-points): 10 s on 4 vCPUs (AMD EPYC).", "B3LYP single point (18 atoms, 24 k-points): 9 s on 16 vCPUs (AMD EPYC).", "Together these used 25 vCPU-minutes."]}}